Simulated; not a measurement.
{"formula": "HoTe2O5Cl", "space_group": "P-1", "property": "orbital make-up of the electronic states", "method": {"name": "r²SCAN+rVV10, with Löwdin's projections of the states", "program": "our DFT code", "known_error": "In our tests on 61 crystals, our DFT code and VASP agreed within 0.05 eV on a centre and 1 point on a share nine times in ten, but another choice of orbitals often changes a share by 10 to 60% of itself, and typically moves a centre by 0.1 eV, or by 0.3 for an early metal's d and 0.7 for a metal's p."}, "notes": ["Our DFT code projects the states on free atoms' orbitals, made orthogonal by Löwdin's method, and our own script averages over energy, so counts and shares are approximate.", "A shell's centre is the mean energy of the middle 80% of its filled states, over all its element's atoms, and its marks are the means around their 10% and 90% points. Its count includes its share of the bonds, so a formally empty shell has one too.", "What a shell has below the lowest energy that is counted, as in the 2s bands of N, O and F, is left out, so its count can be short.", "Energies are from the valence-band top, and states are counted down to −12 eV, or −17 for Te 5s. A shell may have gaps between its marks, so its centre is a mean and needn't be a level. Weight in a distant band can pull a mark far out, and the centre too.", "The shares of the highest filled and the lowest empty state are means over any states that are degenerate with them. Those within 0.3 eV can differ, since a flatter band nearby can outweigh that state.", "The rest of the states lies in shells that aren't named, such as most elements' outer s, or in no orbital, as between the atoms. Most metals' empty p shells aren't projected on, so their neighbours' counts and shares take in part of that weight.", "The d shell of Ho is wide enough to take in part of the neighbours' states, so its weight in the filled states can be too high.", "These states are calculated without spin–orbit coupling, which would split Te 5p.", "The remaining notes are on the crystal's structure and ground state.", "Ho is calculated as trivalent, with its 4f electrons held in the core, so their moment and levels are left out. Its PAW file is pslibrary's, regenerated with an added f projector that was set by agreement with VASP.", "The gap in r²SCAN+rVV10 is usually too narrow, but the 4f levels that are left out, above all Pr's and Tb's, can really lie inside a wide gap, and make the real one narrower still.", "The ground state's values with spin–orbit coupling are our DFT code's without it, plus the changes that VASP finds in r²SCAN, since our DFT code can't add it with our PAW files that hold 4f electrons in the core."], "values": {"filled_shells": {"Ho 5d": {"electrons_per_atom": 1.1, "centre_eV": -3.59, "lower_mark_eV": -6.0, "upper_mark_eV": -1.6}, "Te 5s": {"electrons_per_atom": 1.4, "centre_eV": -8.46, "lower_mark_eV": -11.0, "upper_mark_eV": -1.2}, "Te 5p": {"electrons_per_atom": 1.9, "centre_eV": -4.58, "lower_mark_eV": -6.5, "upper_mark_eV": -1.4}, "Cl 3p": {"electrons_per_atom": 5.6, "centre_eV": -1.61, "lower_mark_eV": -3.7, "upper_mark_eV": -0.6}, "O 2p": {"electrons_per_atom": 5.0, "centre_eV": -3.03, "lower_mark_eV": -6.2, "upper_mark_eV": -1.3}}, "shares_within_0.3_eV_of_the_valence_band_top_percent": {"Cl 3p": 38, "O 2p": 32, "Te 5s": 14, "Te 5p": 13, "Ho 5d": 1, "the rest": 2}, "shares_within_0.3_eV_of_the_conduction_band_bottom_percent": {"Te 5p": 62, "O 2p": 12, "Ho 5d": 8, "Cl 3p": 2, "the rest": 16}, "shares_of_the_highest_filled_state_percent": {"Cl 3p": 39, "O 2p": 31, "Te 5s": 14, "Te 5p": 14, "Ho 5d": 1, "the rest": 2}, "shares_of_the_lowest_empty_state_percent": {"Te 5p": 63, "O 2p": 11, "Ho 5d": 8, "Cl 3p": 1, "the rest": 17}}, "structure": {"cell": {"a": 7.557, "b": 7.885, "c": 10.084, "alpha": 100.74, "beta": 98.82, "gamma": 91.75}, "sites": [["Ho", "2i", 0.2393, 0.4894, 0.4512], ["Ho", "2i", 0.2541, 0.0065, 0.5189], ["Te", "2i", 0.0055, 0.079, 0.2333], ["Te", "2i", 0.1674, 0.3767, 0.765], ["Te", "2i", 0.3797, 0.7905, 0.2325], ["Te", "2i", 0.4448, 0.7556, 0.762], ["Cl", "2i", 0.173, 0.4247, 0.1539], ["Cl", "2i", 0.3327, 0.1027, 0.9203], ["O", "2i", 0.0321, 0.0756, 0.6449], ["O", "2i", 0.057, 0.4551, 0.6111], ["O", "2i", 0.1685, 0.2039, 0.383], ["O", "2i", 0.1745, 0.9139, 0.1599], ["O", "2i", 0.224, 0.7998, 0.656], ["O", "2i", 0.2865, 0.7422, 0.3854], ["O", "2i", 0.3225, 0.5865, 0.844], ["O", "2i", 0.342, 0.2774, 0.659], ["O", "2i", 0.4712, 0.0061, 0.3535], ["O", "2i", 0.4907, 0.5978, 0.611]], "relaxed_in": "r²SCAN+rVV10", "starting_structure": "a measured one from the Crystallography Open Database"}, "ground_state": {"method": "r²SCAN+rVV10", "program": "our DFT code", "energy_above_hull_meV_per_atom": 0, "magnetic_order_without_4f_moments": "none"}, "run_times": {"this_property": ["Our DFT code, r²SCAN+rVV10 single point with density of states (36 atoms, 48 k-points, 336-point k-mesh for the density of states): 2.8 min on 16 vCPUs (AMD EPYC)."]}}